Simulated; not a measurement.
{"formula": "C12H12GdNaO12", "space_group": "C222_1", "property": "electric field gradients and quadrupole couplings", "method": {"name": "r²SCAN+rVV10", "program": "dft", "known_error": "In our tests on 74 crystals, none a known magnet or with a U, 83 quadrupole couplings lay typically 10% from the measured ones, but small ones can be far off, and in four salts with nearly degenerate d orbitals Fe's Mössbauer splittings were mostly 1.6 to 3 times too large."}, "notes": ["The gradients are for atoms at rest. Vzz is the tensor's principal value of largest size. A coupling is the size of eQVzz/h, for the isotope's tabulated quadrupole moment Q (Stone, IAEA, INDC(NDS)-0833, 2021). A site's number counts its element's sites in the structure's order.", "Spin–orbit coupling is left out, which can move the gradients at and beside Gd. In our tests it moved some heavy elements' by next to nothing, and Bi's in Bi₂Se₃ by over half.", "The gradient at Gd is less sure than the known error says: in our tests on three metals, Gd's was 0.4 to 1.6 times the measured one.", "The gradients are those of the magnetic state, whose order, uneven filling of the orbitals or slight distortion can give a site a gradient or an asymmetry that the structure's symmetry forbids. Where it makes a site's atoms differ, the largest is given. An NQR line leaves out the hyperfine field of that order, which would split it.", "Our tests had no ²H. Where water or a CH₃, NH₃ or NH₄ group turns, a measured coupling is an average, and can be far smaller.", "The remaining notes are on the crystal's structure and ground state.", "The gap in r²SCAN+rVV10 is typically 20 to 30% too narrow, by our tests.", "r²SCAN+rVV10 can choose the wrong magnetic order, or give one to a crystal that really has none."], "caution": "Some of these results are doubtful; see the notes after them.", "structure": {"cell": {"a": 6.807, "b": 30.394, "c": 7.455}, "sites": [["Na", "4b", 0, 0.1405, 0.25], ["Gd", "4b", 0, 0.6949, 0.25], ["H", "8c", 0.1192, 0.104, 0.5963], ["H", "8c", 0.1121, 0.3488, 0.3784], ["H", "8c", 0.1083, 0.0992, 0.9116], ["H", "8c", 0.2225, 0.2899, 0.2281], ["H", "8c", 0.1858, 0.0502, 0.2387], ["H", "8c", 0.1858, 0.0316, 0.7648], ["C", "4b", 0, 0.4144, 0.25], ["C", "4b", 0, 0.4634, 0.25], ["C", "4b", 0, 0.5548, 0.25], ["C", "4b", 0, 0.6036, 0.25], ["C", "8c", 0.0915, 0.2857, 0.3114], ["C", "8c", 0.106, 0.2425, 0.4129], ["C", "8c", 0.1773, 0.4865, 0.2581], ["C", "8c", 0.1778, 0.468, 0.7434], ["O", "8c", 0.0093, 0.1009, 0.5149], ["O", "8c", 0.0403, 0.2416, 0.5693], ["O", "8c", 0.0789, 0.3202, 0.4394], ["O", "8c", 0.1596, 0.3942, 0.2816], ["O", "8c", 0.1616, 0.3755, 0.7506], ["O", "8c", 0.1795, 0.2098, 0.3331]], "relaxed_in": "r²SCAN+rVV10", "starting_structure": "a measured one from the Crystallography Open Database"}, "values": {"sites": {"Na": {"Vzz_1e21_V_per_m2": -0.7, "asymmetry": 0.28, "Vzz_axis": "at 39° to its shortest bond (to O)", "isotope": "23Na", "quadrupole_coupling_size_MHz": 1.75, "highest_NQR_line_MHz": 0.888}, "Gd": {"Vzz_1e21_V_per_m2": -7.33, "asymmetry": 0.85, "isotope": "155Gd", "quadrupole_coupling_size_MHz": 225, "highest_NQR_line_MHz": 125}, "H1": {"Vzz_1e21_V_per_m2": 4.06, "asymmetry": 0.12, "isotope": "2H", "quadrupole_coupling_size_MHz": 0.281, "highest_NQR_line_MHz": 0.219}, "H2": {"Vzz_1e21_V_per_m2": 2.39, "asymmetry": 0.2, "isotope": "2H", "quadrupole_coupling_size_MHz": 0.165, "highest_NQR_line_MHz": 0.132}, "H3": {"Vzz_1e21_V_per_m2": 3.81, "asymmetry": 0.13, "isotope": "2H", "quadrupole_coupling_size_MHz": 0.263, "highest_NQR_line_MHz": 0.206}, "H4": {"Vzz_1e21_V_per_m2": 2.5, "asymmetry": 0.07, "isotope": "2H", "quadrupole_coupling_size_MHz": 0.172, "highest_NQR_line_MHz": 0.132}, "H5": {"Vzz_1e21_V_per_m2": 2.87, "asymmetry": 0.06, "isotope": "2H", "quadrupole_coupling_size_MHz": 0.198, "highest_NQR_line_MHz": 0.152}, "H6": {"Vzz_1e21_V_per_m2": 2.91, "asymmetry": 0.06, "isotope": "2H", "quadrupole_coupling_size_MHz": 0.201, "highest_NQR_line_MHz": 0.154}, "C1": {"Vzz_1e21_V_per_m2": 3.98, "asymmetry": 0.42}, "C2": {"Vzz_1e21_V_per_m2": 2.59, "asymmetry": 0.54}, "C3": {"Vzz_1e21_V_per_m2": 2.49, "asymmetry": 0.56}, "C4": {"Vzz_1e21_V_per_m2": 3.91, "asymmetry": 0.44}, "C5": {"Vzz_1e21_V_per_m2": 3.67, "asymmetry": 0.37}, "C6": {"Vzz_1e21_V_per_m2": 4.11, "asymmetry": 0.34}, "C7": {"Vzz_1e21_V_per_m2": 3.22, "asymmetry": 0.12}, "C8": {"Vzz_1e21_V_per_m2": 3.43, "asymmetry": 0.1}, "O1": {"Vzz_1e21_V_per_m2": -14.6, "asymmetry": 0.84, "isotope": "17O", "quadrupole_coupling_size_MHz": 9.06, "highest_NQR_line_MHz": 2.46}, "O2": {"Vzz_1e21_V_per_m2": -12.9, "asymmetry": 0.41, "isotope": "17O", "quadrupole_coupling_size_MHz": 7.97, "highest_NQR_line_MHz": 2.32}, "O3": {"Vzz_1e21_V_per_m2": -15.6, "asymmetry": 0.92, "isotope": "17O", "quadrupole_coupling_size_MHz": 9.64, "highest_NQR_line_MHz": 2.59}, "O4": {"Vzz_1e21_V_per_m2": -12.4, "asymmetry": 0.64, "isotope": "17O", "quadrupole_coupling_size_MHz": 7.7, "highest_NQR_line_MHz": 2.16}, "O5": {"Vzz_1e21_V_per_m2": -11.3, "asymmetry": 0.71, "isotope": "17O", "quadrupole_coupling_size_MHz": 7.01, "highest_NQR_line_MHz": 1.95}, "O6": {"Vzz_1e21_V_per_m2": -12.3, "asymmetry": 0.74, "isotope": "17O", "quadrupole_coupling_size_MHz": 7.64, "highest_NQR_line_MHz": 2.11}}}, "ground_state": {"method": "r²SCAN+rVV10", "program": "dft", "energy_above_hull_meV_per_atom": 136, "magnetic_order": "ferromagnetic", "kind_of_order_is_decided_in_this_method": false}, "notes_on_the_results": {"notes": ["Where the asymmetry is near 1, Vzz's sign and axis say little.", "The remaining notes are on the crystal's structure and ground state.", "The magnetic order is undecided, since the lowest states are too close to rank with confidence."]}, "run_times": {"this_property": ["r²SCAN+rVV10 single point with electric field gradients (76 atoms, 48 k-points, spin-polarised): 4.3 min on 16 vCPUs (AMD EPYC)."]}}